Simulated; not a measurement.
{"formula": "SrCaO2", "space_group": "I4_1/amd", "property": "Bader charges", "method": {"name": "r²SCAN, with Bader's analysis of the density", "program": "our DFT code", "known_error": "In our tests on over 100 crystals, our DFT code's and VASP's mean charges of an element differed by 0.01 e in the median, and by about 0.3 e at most, in perchlorates, where our DFT code's match a calculation with all the electrons."}, "notes": ["A Bader charge is not an oxidation state: in a salt it's usually smaller, and in an alloy it also counts how the atoms share the space.", "Our own script averages the atoms' charges, and gives any maximum of the density on a bond between two like atoms of a non-metal or metalloid to those atoms.", "The remaining notes are on the crystal's structure and ground state.", "The gap in r²SCAN is typically 20 to 30% too narrow, by our tests."], "caution": "The crystal's structure or ground state is in some doubt; see the notes after the results.", "structure": {"origin_choice": 2, "cell": {"a": 5, "c": 9.926}, "sites": [["Sr", "4a", 0, 0.75, 0.125], ["Ca", "4b", 0, 0.25, 0.375], ["O", "8e", 0, 0.25, 0.1351]], "relaxed_in": "r²SCAN", "starting_structure": "a calculated one from the Alexandria database"}, "values": {"mean_charges_e": {"Sr": 1.52, "Ca": 1.54, "O": -1.53}, "mean_basin_volumes_Å3": {"Sr": 16.3, "Ca": 12.3, "O": 16.7}}, "ground_state": {"method": "r²SCAN", "program": "our DFT code", "energy_above_hull_meV_per_atom": 35, "magnetic_order": "none"}, "notes_on_the_results": {"notes": ["The remaining notes are on the crystal's structure and ground state.", "Another structure of this formula, one from Alexandria in space group R-3m, lies 6 meV per atom below the crystal."]}, "run_times": {"this_property": ["Our DFT code, r²SCAN single point with Bader charges (8 atoms, 400 k-points): 8 s on 4 vCPUs (AMD EPYC)."]}}